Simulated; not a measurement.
{"formula": "HfPtAu", "space_group": "P4/nmm", "property": "optical response and colour of a metal", "method": {"name": "r²SCAN", "program": "dft", "known_error": "In our tests on 21 metals, its reflectance near 633 nm missed the measured one by 4 percentage points in the median, but by 19 to 28 in copper, TiN and AuAl₂, and in an earlier test by 38 in VN."}, "notes": ["The spectrum is that of independent particles, without local fields or spin–orbit coupling. The free electrons' damping isn't calculated, but taken as 0.1 eV. The transitions between bands are smeared by 0.1 eV, and their lifetimes, which would smooth peaks and dips, are left out.", "A reflectance is a flat surface's at normal incidence, and the colour is that of its mirror reflection in daylight. They and ε are means over polarisations. The film is free-standing and has that mean ε, and the sunlight is AM1.5G. The sphere is far smaller than the wavelength, and a value for a range is a mean over photon energy.", "r²SCAN puts the filled d bands of Au too high, so any transitions from them begin too low, in a true metal by some tenths of an eV.", "The lowest plasmon is taken as the first energy at which ε₁ rises through zero with an ε₂ under 2, or under 5 if that zero is sharp. The strongest peak of energy loss can lie far higher. Over 8 eV ε₁ often grazes zero, so the plasmon can be many eV wide, and another zero could have counted. Its energy hasn't been tested against measurement."], "values": {"unscreened_plasma_energy_of_free_electrons_eV": 4.43, "least_unscreened_plasma_energy_over_polarisations_eV": 3.61, "polarisation_of_plasmon_and_onset": "across c", "lowest_plasmon_eV": 11.68, "interband_onset_eV": null, "reflectance_percent": {"450 nm": 49, "550 nm": 43, "633 nm": 38, "650 nm": 38}, "permittivity_at_633_nm": {"ε1": 13, "ε2": 9.7}, "interband_ε2": {"0.5 eV": 18, "0.75 eV": 6.0, "1 eV": 4.7, "1.25 eV": 5.9, "1.5 eV": 9.8, "2 eV": 9.6, "3 eV": 18, "5 eV": 16}, "colour_CIELAB": {"L*": 71, "a*": -1, "b*": -6, "C*": 6}, "sunlight_absorbed_by_an_opaque_piece_percent": 55, "daylight_through_a_10_nm_film_percent": 30, "width_of_hyperbolic_range_eV": 0.0, "absorption_of_a_small_sphere_in_water_um2_per_um3": {"400 to 700 nm": 7.9, "700 to 1350 nm": 7.5}, "mean_interband_ε2_from_800_to_2500_nm": 7.1}, "structure": {"origin_choice": 2, "cell": {"a": 3.509, "c": 8.659}, "sites": [["Hf", "2c", 0.25, 0.25, 0.2353], ["Pt", "2c", 0.25, 0.25, 0.9081], ["Au", "2c", 0.25, 0.25, 0.5832]], "relaxed_in": "r²SCAN", "starting_structure": "a calculated one from the Open Quantum Materials Database"}, "ground_state": {"method": "r²SCAN", "program": "dft", "energy_above_hull_meV_per_atom": 0, "magnetic_order": "none"}, "notes_on_the_results": {"notes": ["The free electrons' plasma energy is 4.43 eV (4.8 across c and 3.6 along c). The plasmon is given for light polarised across c, where the crystal conducts best. That polarisation's ε₁ first rises through zero at 1.10 eV, but with an ε₂ of 5.9 that is too damped to count as a plasmon. The lowest zero that is sharp, or has little loss, is the plasmon at 11.68 eV.", "Up to 8 eV, the mean ε₂ of the transitions between bands has a local peak of 21 at 2.8 eV. For light polarised across c, the ε₂ of the transitions between bands is already over 1 at 0.3 eV, the lowest energy that is looked at, so no onset is given. A clear window, in which it stays under 1 just above the plasmon, is looked for only where the plasmon lies under 5 eV.", "Between 0.5 and 5 eV, a small sphere of it in water absorbs with its most prominent peak at 1.03 eV, where its cross-section for each volume is 16 μm² per μm³ and ε is −3.3 + 5.8i for the polarisation that absorbs most. By 5 eV that cross-section has risen further, to 32. The sphere's plasmon needs ε₁ near −3.5 and a small ε₂.", "From 4.05 eV to 4.26 eV, ε₁ is negative for one polarisation and positive for another, and that is the widest of several such stretches. But to count as hyperbolic it has to be larger in size than ε₂ in both, and no such range is 0.05 eV wide. Within that stretch it comes nearest at 4.16 eV, where ε is 4.5 + 16i across c and −0.81 + 16i along c."]}, "run_times": {"this_property": ["r²SCAN single point with independent-particle optics (6 atoms, 576 k-points, 52 empty bands): 10 min on 4 vCPUs (AMD EPYC)."]}}